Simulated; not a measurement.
{"material": "amorphous SiO₂/largely crystalline HfO₂ with an oxide layer of 75% Tb and 25% P", "family": "dipole layers between amorphous silica and largely crystalline hafnia", "design": {"dopant": "Tb", "codopant": "P", "share": 25}, "added_cations_1e14_per_cm2": {"P": 1.81, "Tb": 5.44}, "method": "Learned potentials made this structure. NEP89 quenched the two films, and PET-MAD relaxed them, and then, with every mass set to 25 u, melted the middle of the stack at 5000 K, held it at 3200 K for 4.5 ps, cooled it to 1400 K in 9 ps and then to 100 K, and relaxed it. r²SCAN in our DFT code at 500 eV (PAW, Γ point, dipole correction) then relaxed it for up to 12 steps, towards 0.12 eV/Å. Atoms tagged 0 stayed where the potentials put them, and those tagged 2 moved as one body. The undoped stacks' and crystalline oxides' values were calculated beforehand in our DFT code, with the same PAW files. A threshold shift is the vacuum step of a blank, which is the same stack with a layer of HfO₂, less this stack's. The learned potential is poor for open 4f shells, so it melted Y in place of Tb, and only the DFT relaxation tells the two apart. There Tb is trivalent, with its 4f electrons held in the core, so their levels are left out of the gap. In trials with P alone, no chain of bonds joined the silica to the hafnia in 3 of 16 cells. The shift of such a cell is that of two separate faces with the oxide between them, and not of a bonded gate stack.", "check_against_measurements": "This method missed its check: for six elements, differences between mean shifts were 0.32 V off, where 0.25 was allowed and predicting no change gives 0.44. That supports a large change's direction, and not its size. The other quantities are unchecked. No measured shift was compared for P. No measured shift was compared for Tb.", "limits": "There is no silicon channel, gate metal or fixed charge, and the layer was put at the interface by hand. The potentials have no explicit long-range electrostatics. PET-MAD's energies favour large dipoles more than r²SCAN's do, so it probably exaggerates differences between layers. The slab's free faces can set its gap. The melt's height is fixed by an assumed volume for each oxide, which the added thickness mostly repeats.", "note": "This is one small glass. Its step scatters from glass to glass by 0.6 to 1.2 V, depending on the layer, so only the mean of many is a prediction. A state's shares are as our DFT code divides it among the atoms, and another division would give other shares.", "caution": "Some of these results are doubtful; see the notes after them.", "zero_of_the_shifts": "The blank only adds HfO₂ to HfO₂, which should shift nothing, yet its vacuum step lies 0.26 ± 0.05 V from that of the stack with no layer, for an unknown cause. So the zero of these shifts is unsure by about that much, and those from the blank were mostly more negative than the measured ones.", "threshold_shift_of_all_cells_V": {"mean": -0.314, "standard_error": 0.079, "cells": 126, "mean_from_the_stack_with_no_layer": -0.048}, "r2SCAN": {"vacuum_step_hafnia_less_silica_eV": -2.751, "slab_gap_eV": 3.372, "highest_filled_state_shares": {"O": 0.95, "Si": 0.03, "Hf": 0.0, "Tb": 0.02, "P": 0.0}, "lowest_empty_state_shares": {"O": 0.39, "Si": 0.0, "Hf": 0.61, "Tb": 0.0, "P": 0.0}, "threshold_shift_V": 1.055, "largest_force_left_eV_per_angstrom": 0.098, "dopants": {"P": {"effective_coordination_number": 3.91, "oxygen_bond_angstrom": 1.537, "share_of_its_oxygens_on_Si": 0.14, "share_of_its_oxygens_on_Hf": 0.29}, "Tb": {"effective_coordination_number": 5.21, "oxygen_bond_angstrom": 2.268, "share_of_its_oxygens_on_Si": 0.54, "share_of_its_oxygens_on_Hf": 0.54}}, "Si_O_Si_bridges": 39, "oxygens_on_one_Si": 18, "O_O_bonds": 0}, "structure_from_the_learned_potentials": {"cell_angstrom": [10.5, 10.5, 29.0], "elements": "O O O O O Si Si O O O O O O O Si O O Si O O O Si Si Si Si O O Si O O O Si O Si O O O O O O O Si O O O Si O Si O O Si Si O O Si O Si O O Si Si O O O Si O Si O O Si O Si O O O O Hf Hf O Hf Hf O O O O O O O O Hf O O Hf Hf O Hf O Hf Hf O O O Hf O Hf Hf O Hf O Hf O O O O Hf O Hf Hf O Hf O Hf O Hf O O O O O O O O O O O O O O O Hf Hf Hf O O O Tb Tb O O O O Tb P O Tb Tb O O P O O O Tb O O O", "tags": "0001000011000001111000010111010011111001001001101011111011010011100111102112122122111112222121222111112112221121221212221112111222121122212121121111111111111111111111", "positions_angstrom": [[8.595, 2.858, 5.107], [7.49, 2.323, 7.417], [4.572, 2.184, 7.702], [5.576, 7.941, 12.892], [8.938, 7.068, 8.359], [7.246, 3.088, 6.008], [4.482, 1.883, 6.113], [7.182, 4.684, 6.291], [7.679, 3.387, 11.852], [3.338, 0.868, 9.549], [0.291, 10.341, 7.772], [3.583, 8.041, 5.655], [9.866, 8.601, 6.066], [5.073, 6.066, 6.22], [10.054, 2.414, 5.709], [10.154, 3.993, 11.391], [9.981, 9.929, 14.675], [4.714, 1.734, 9.324], [0.668, 10.48, 12.337], [5.875, 2.416, 5.428], [7.478, 7.368, 6.257], [3.532, 6.531, 6.259], [8.811, 2.454, 8.339], [4.413, 6.794, 12.976], [6.568, 6.095, 6.794], [8.587, 3.686, 9.319], [4.259, 8.902, 10.185], [0.7, 0.306, 13.946], [2.935, 6.519, 7.78], [3.65, 5.115, 9.612], [10.207, 0.818, 5.371], [3.209, 9.513, 6.243], [0.227, 1.853, 14.22], [0.56, 9.364, 11.167], [1.75, 9.414, 10.116], [5.943, 0.822, 9.79], [9.042, 1.166, 9.257], [2.65, 5.409, 5.446], [6.499, 6.269, 8.415], [1.572, 2.957, 16.553], [4.184, 0.282, 5.868], [2.167, 3.931, 5.987], [1.149, 5.476, 9.833], [8.343, 9.506, 7.884], [10.048, 2.59, 7.319], [7.702, 6.795, 9.423], [4.71, 2.997, 10.449], [9.527, 10.202, 8.781], [8.166, 5.754, 10.622], [0.786, 3.398, 5.283], [3.927, 4.317, 10.969], [1.372, 7.194, 13.017], [9.758, 9.481, 10.21], [2.931, 7.376, 12.634], [1.079, 4.756, 11.311], [2.064, 4.099, 7.621], [3.156, 9.748, 9.411], [2.135, 0.057, 14.635], [1.741, 9.798, 5.647], [8.657, 4.242, 10.802], [8.673, 8.107, 7.09], [3.147, 9.31, 7.845], [1.027, 5.571, 12.773], [9.546, 3.25, 16.276], [1.066, 9.616, 18.554], [3.262, 2.797, 5.582], [2.335, 5.307, 8.692], [7.253, 8.096, 10.181], [10.216, 1.518, 17.993], [0.229, 2.948, 17.429], [4.571, 5.372, 12.086], [0.245, 10.005, 6.182], [3.917, 2.681, 23.826], [5.105, 2.684, 20.194], [8.56, 4.226, 14.018], [1.476, 2.68, 23.887], [6.363, 2.801, 18.44], [2.625, 4.43, 23.461], [9.125, 7.93, 21.872], [3.75, 1.033, 19.728], [0.037, 6.179, 22.362], [9.166, 9.685, 23.822], [4.984, 6.162, 20.277], [2.294, 5.812, 16.911], [5.019, 9.421, 16.519], [4.59, 9.57, 20.023], [1.77, 8.153, 18.896], [9.165, 2.684, 23.825], [6.724, 2.682, 23.879], [2.624, 0.93, 23.46], [6.405, 0.932, 22.061], [7.729, 2.739, 19.93], [7.871, 4.432, 23.454], [3.58, 4.293, 19.823], [1.476, 9.678, 23.885], [0.038, 2.682, 22.356], [9.128, 0.938, 21.869], [4.148, 5.693, 16.431], [9.017, 1.125, 19.651], [6.978, 8.013, 18.446], [0.478, 9.511, 17.063], [7.885, 9.889, 19.703], [2.624, 7.929, 23.462], [2.426, 5.886, 19.648], [0.819, 6.226, 18.235], [5.287, 6.182, 22.352], [6.401, 4.432, 22.062], [7.872, 7.931, 23.454], [2.379, 0.124, 18.47], [6.496, 9.948, 17.887], [3.877, 0.932, 21.875], [7.614, 1.241, 17.906], [6.725, 6.182, 23.878], [3.918, 9.684, 23.832], [8.694, 7.954, 19.702], [3.876, 7.936, 21.875], [3.609, 7.7, 19.709], [7.874, 0.932, 23.452], [1.153, 0.931, 22.071], [0.04, 9.68, 22.356], [10.26, 6.191, 20.172], [9.025, 4.436, 19.84], [0.078, 4.27, 18.417], [5.287, 2.682, 22.353], [8.318, 7.296, 15.115], [7.73, 6.196, 20.076], [10.178, 2.709, 20.358], [1.151, 4.432, 22.075], [1.478, 6.179, 23.893], [3.92, 6.182, 23.829], [10.315, 5.916, 16.236], [6.726, 9.683, 23.88], [2.568, 2.656, 19.627], [4.43, 7.124, 18.011], [9.122, 4.438, 21.87], [3.874, 4.436, 21.872], [9.166, 6.181, 23.834], [6.254, 6.17, 16.493], [1.153, 7.926, 22.073], [10.022, 8.069, 15.801], [5.286, 9.683, 22.357], [6.261, 6.162, 18.63], [0.017, 9.855, 19.844], [6.403, 7.933, 22.063], [7.641, 9.706, 16.27], [8.24, 5.202, 16.044], [6.287, 8.074, 15.176], [7.62, 4.558, 18.185], [4.269, 3.893, 15.405], [6.133, 3.477, 13.801], [0.974, 7.595, 14.5], [6.025, 9.496, 10.979], [5.426, 2.936, 15.159], [4.413, 6.55, 14.618], [8.875, 1.018, 15.81], [3.403, 0.388, 16.271], [4.933, 1.526, 15.028], [4.865, 4.425, 18.178], [7.66, 3.16, 13.389], [2.421, 3.859, 11.524], [0.472, 7.916, 11.893], [9.685, 7.544, 18.004], [0.606, 3.893, 14.792], [6.534, 3.095, 16.22], [5.0, 1.156, 18.105], [7.912, 1.752, 13.838]]}, "structure_after_r2SCAN": {"cell_angstrom": [10.5, 10.5, 29.0], "elements": "O O O O O Si Si O O O O O O O Si O O Si O O O Si Si Si Si O O Si O O O Si O Si O O O O O O O Si O O O Si O Si O O Si Si O O Si O Si O O Si Si O O O Si O Si O O Si O Si O O O O Hf Hf O Hf Hf O O O O O O O O Hf O O Hf Hf O Hf O Hf Hf O O O Hf O Hf Hf O Hf O Hf O O O O Hf O Hf Hf O Hf O Hf O Hf O O O O O O O O O O O O O O O Hf Hf Hf O O O Tb Tb O O O O Tb P O Tb Tb O O P O O O Tb O O O", "tags": "0001000011000001111000010111010011111001001001101011111011010011100111102112122122111112222121222111112112221121221212221112111222121122212121121111111111111111111111", "positions_angstrom": [[8.595, 2.858, 5.107], [7.49, 2.323, 7.417], [4.572, 2.184, 7.702], [5.552, 7.876, 12.708], [8.938, 7.068, 8.359], [7.246, 3.088, 6.008], [4.482, 1.883, 6.113], [7.182, 4.684, 6.291], [7.726, 3.185, 11.574], [3.354, 0.799, 9.576], [0.291, 10.341, 7.772], [3.583, 8.041, 5.655], [9.866, 8.601, 6.066], [5.073, 6.066, 6.22], [10.054, 2.414, 5.709], [10.172, 3.953, 11.332], [9.986, 9.737, 14.286], [4.715, 1.679, 9.286], [0.763, 10.492, 12.067], [5.875, 2.416, 5.428], [7.478, 7.368, 6.257], [3.532, 6.531, 6.259], [8.811, 2.454, 8.339], [4.378, 6.749, 12.744], [6.568, 6.095, 6.794], [8.684, 3.781, 9.192], [4.336, 8.868, 10.167], [0.729, 0.166, 13.674], [2.935, 6.519, 7.78], [3.654, 5.047, 9.569], [10.207, 0.818, 5.371], [3.209, 9.513, 6.243], [0.245, 1.678, 14.05], [0.59, 9.261, 11.041], [1.8, 9.191, 10.03], [5.979, 0.8, 9.693], [9.044, 1.171, 9.275], [2.65, 5.409, 5.446], [6.499, 6.269, 8.415], [1.629, 2.715, 16.292], [4.184, 0.282, 5.868], [2.167, 3.931, 5.987], [1.16, 5.504, 9.826], [8.343, 9.506, 7.884], [10.048, 2.59, 7.319], [7.706, 6.784, 9.418], [4.71, 2.915, 10.431], [9.527, 10.202, 8.781], [8.154, 5.726, 10.626], [0.786, 3.398, 5.283], [3.927, 4.23, 10.905], [1.392, 7.142, 12.913], [9.765, 9.414, 10.152], [2.905, 7.317, 12.376], [1.091, 4.715, 11.251], [2.064, 4.099, 7.621], [3.2, 9.677, 9.406], [2.146, -0.163, 14.347], [1.741, 9.798, 5.647], [8.693, 4.227, 10.702], [8.673, 8.107, 7.09], [3.147, 9.31, 7.845], [1.043, 5.519, 12.712], [9.602, 3.09, 16.004], [0.989, 9.48, 18.175], [3.262, 2.797, 5.582], [2.335, 5.307, 8.692], [7.298, 8.084, 10.195], [10.215, 1.356, 17.702], [0.277, 2.763, 17.148], [4.594, 5.295, 11.98], [0.245, 10.005, 6.182], [3.854, 2.513, 23.428], [5.047, 2.531, 19.813], [8.596, 3.972, 13.739], [1.412, 2.512, 23.489], [6.326, 2.629, 18.072], [2.561, 4.262, 23.063], [9.062, 7.761, 21.474], [3.705, 0.871, 19.342], [-0.027, 6.011, 21.964], [9.102, 9.517, 23.424], [4.922, 6.004, 19.882], [2.265, 5.45, 16.581], [5.058, 9.282, 16.191], [4.543, 9.409, 19.647], [1.722, 7.998, 18.386], [9.102, 2.516, 23.427], [6.66, 2.514, 23.481], [2.56, 0.761, 23.062], [6.341, 0.764, 21.663], [7.678, 2.566, 19.572], [7.807, 4.263, 23.056], [3.517, 4.138, 19.421], [1.412, 9.51, 23.487], [-0.025, 2.513, 21.958], [9.064, 0.77, 21.471], [4.115, 5.508, 16.08], [8.966, 0.956, 19.29], [6.939, 7.827, 18.08], [0.246, 9.489, 16.754], [7.866, 9.701, 19.336], [2.561, 7.76, 23.064], [2.373, 5.753, 19.294], [0.782, 6.053, 17.839], [5.223, 6.014, 21.954], [6.337, 4.264, 21.664], [7.808, 7.763, 23.056], [2.326, -0.045, 18.106], [6.519, 9.775, 17.528], [3.814, 0.764, 21.477], [7.603, 1.076, 17.55], [6.661, 6.014, 23.48], [3.854, 9.516, 23.434], [8.656, 7.756, 19.323], [3.812, 7.768, 21.477], [3.543, 7.54, 19.298], [7.81, 0.764, 23.054], [1.089, 0.763, 21.673], [-0.024, 9.511, 21.958], [10.198, 6.044, 19.776], [8.98, 4.261, 19.45], [0.102, 4.101, 18.106], [5.223, 2.513, 21.955], [8.322, 7.078, 14.74], [7.675, 6.009, 19.714], [10.125, 2.543, 19.981], [1.087, 4.264, 21.677], [1.414, 6.011, 23.495], [3.857, 6.014, 23.431], [10.319, 5.736, 15.903], [6.662, 9.514, 23.482], [2.522, 2.494, 19.24], [4.376, 6.953, 17.621], [9.059, 4.27, 21.472], [3.81, 4.268, 21.474], [9.102, 6.013, 23.436], [6.23, 5.968, 16.138], [1.089, 7.758, 21.675], [9.935, 7.955, 15.485], [5.223, 9.514, 21.958], [6.226, 5.984, 18.259], [0.003, 9.661, 19.517], [6.339, 7.765, 21.665], [7.729, 9.466, 15.97], [8.242, 5.014, 15.689], [6.294, 7.892, 14.873], [7.593, 4.375, 17.828], [4.255, 3.743, 14.988], [6.161, 3.28, 13.459], [1.089, 7.517, 14.423], [6.092, 9.539, 10.958], [5.409, 2.772, 14.784], [4.317, 6.499, 14.374], [8.991, 0.823, 15.542], [3.435, 0.241, 15.938], [4.906, 1.368, 14.634], [4.836, 4.249, 17.809], [7.691, 2.924, 13.097], [2.413, 3.797, 11.476], [0.412, 7.886, 11.88], [9.632, 7.368, 17.614], [0.689, 3.773, 14.548], [6.481, 2.924, 15.879], [4.978, 0.997, 17.748], [7.916, 1.515, 13.551]]}, "notes_on_the_results": {"known_limit": "Where our DFT code holds a lanthanide's 4f shell in the core, it uses pslibrary's PAW files with an added f projector. That projector was set by agreement with VASP, so a repeat in VASP isn't wholly independent. "}, "run_times": ["melt and quench of 2 cells with the learned potential PET-MAD, 64 runs (166 atoms): 2,420 to 5,360 s each on 4 vCPUs (AMD EPYC, Intel Xeon).", "r²SCAN relaxation in our DFT code, 128 runs (166 atoms): 146 to 1,028 s each on 16 vCPUs (AMD EPYC, Intel Xeon).", "HSE06 single point in our DFT code, 4 runs (166 atoms): 544 to 955 s each on 16 vCPUs (AMD EPYC, Intel Xeon)."]}